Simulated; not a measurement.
{"formula": "TiTaWMo", "space_group": "F-43m", "property": "relaxed structure and formation energy", "method": {"name": "r²SCAN", "program": "dft", "known_error": "On alloys and other crystals with few anions or none in our tests, it missed measured formation enthalpies by 0.05 eV per atom and volumes by 1.5% on average. Its competing phases and elements may have used any of our builds. Put on one zero, their energies agreed within 0.13 meV per atom in nine of ten, but about one magnetic run in fifty ended in another state."}, "notes": ["A learned potential took the relaxation's first steps, and DFT finished it. No distortion of lower symmetry was looked for, except any that an order of spins or orbitals brings, so the crystal may be unstable against one.", "The values with spin–orbit coupling rest on a further run, with no atom moved. All the others leave it out.", "The hull is built from a list of measured and predicted phases of these elements, in the same method. Most of those were relaxed by a learned potential and then loosely by DFT, which in a few left the potential's cell as it was.", "In our tests the cohesive energies of 22 transition metals missed by 0.4 eV per atom on average, and a compound carries its elements' errors in proportion.", "The states at the Fermi level are averaged over about 0.1 eV.", "Our list of phases has no other structure of this formula, so none was compared."], "structure": {"cell": {"a": 6.387}, "sites": [["Ti", "4a", 0, 0, 0], ["Ta", "4b", 0.5, 0.5, 0.5], ["W", "4c", 0.25, 0.25, 0.25], ["Mo", "4d", 0.75, 0.75, 0.75]], "relaxed_in": "r²SCAN", "before_relaxation": {"source": "a calculated one from the Alexandria database", "space_group": "F-43m", "cell": {"a": 6.414}, "sites": [["Ti", "4a", 0, 0, 0], ["Ta", "4b", 0.5, 0.5, 0.5], ["W", "4c", 0.25, 0.25, 0.25], ["Mo", "4d", 0.75, 0.75, 0.75]]}}, "values": {"formation_energy_eV_per_atom": -0.044, "energy_above_hull_meV_per_atom": 87, "cohesive_energy_eV_per_atom": 6.6, "band_gap_eV": 0.0, "states_at_fermi_level_per_eV_per_atom": 1.17, "unenhanced_sommerfeld_coefficient_mJ_per_K2_per_mol_of_atoms": 2.77, "density_g_per_cm3": 12.97, "volume_Å3_per_atom": 16.28, "magnetic_order": "none", "formation_energy_with_spin_orbit_eV_per_atom": -0.038, "band_gap_with_spin_orbit_eV": 0.0, "states_at_fermi_level_with_spin_orbit_per_eV_per_atom": 1.18, "dimensions_of_bonding": 3, "is_polar": false, "nearest_neighbours_Å": {"Ta–W": 2.77, "Ti–Mo": 2.77, "Ti–W": 2.77}, "neighbours": {"Ti": "4 W at 2.77 Å, 4 Mo at 2.77 Å and 6 Ta at 3.19 Å", "Ta": "4 W at 2.77 Å, 4 Mo at 2.77 Å and 6 Ti at 3.19 Å", "W": "4 Ta at 2.77 Å, 4 Ti at 2.77 Å and 6 Mo at 3.19 Å", "Mo": "4 Ti at 2.77 Å, 4 Ta at 2.77 Å and 6 W at 3.19 Å"}, "lowest_mixture_of_other_formulas": [{"formula": "Ti2TaMo2", "space_group": "R-3m", "share_of_atoms": 0.625, "formation_energy_eV_per_atom": -0.137, "structure_is_from": "Alexandria"}, {"formula": "TaW2", "space_group": "I4/mmm", "share_of_atoms": 0.375, "formation_energy_eV_per_atom": -0.119, "structure_is_from": "OQMD"}], "energy_above_that_mixture_meV_per_atom": 87}, "notes_on_the_results": {"notes": ["The formation energy is relative to ω-Ti (lower in r²SCAN than its usual form), bcc Ta, bcc W and bcc Mo.", "No lower state came from starting with parallel or opposed spins."]}, "run_times": {"relaxation_and_ground_state": ["The learned potential PET-MAD, first guess at the structure, which DFT may not use (4 atoms): 11 s on 4 vCPUs (AMD EPYC).", "r²SCAN single point, 14 runs: from 5 s (4 atoms, 8×8×8 k-mesh, light settings) to 37 s (8 atoms, 256 k-points, spin-polarised, light settings) on 4 vCPUs (Intel Xeon), summing to 2.9 min.", "r²SCAN relaxation, 2 runs (4 atoms): 10 s (8×8×8 k-mesh, 5 steps) and 19 s (15×15×15 k-mesh, 4 steps) on 4 vCPUs (Intel Xeon).", "r²SCAN single point with band energies (4 atoms, 9×9×9 k-mesh, bands at 132 k-points): 14 s on 4 vCPUs (Intel Xeon).", "r²SCAN single point with density of states (4 atoms, 13×13×13 k-mesh): 23 s on 4 vCPUs (Intel Xeon).", "r²SCAN+SOC single point with density of states (4 atoms, 13×13×13 k-mesh): 20 s on 16 vCPUs (Intel Xeon).", "Together these used 22 vCPU-minutes."]}}